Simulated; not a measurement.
{"formula": "Fe2Ni7", "space_group": "P-62m", "property": "optical response and colour of a metal", "method": {"name": "r²SCAN", "program": "dft", "known_error": "In our tests on 21 metals, its reflectance near 633 nm missed the measured one by 4 percentage points in the median, but by 19 to 28 in copper, TiN and AuAl₂, and in an earlier test by 38 in VN."}, "notes": ["The spectrum is that of independent particles, without local fields or spin–orbit coupling. The free electrons' damping isn't calculated, but taken as 0.1 eV. The transitions between bands are smeared by 0.1 eV, and their lifetimes, which would smooth peaks and dips, are left out.", "A reflectance is a flat surface's at normal incidence, and the colour is that of its mirror reflection in daylight. They and ε are means over polarisations. The film is free-standing and has that mean ε, and the sunlight is AM1.5G. The sphere is far smaller than the wavelength, and a value for a range is a mean over photon energy.", "These are the figures of the magnetic order that is given, and can change much with that order. The plasma energy and colour can be far off if the moments are false.", "The lowest plasmon is taken as the first energy at which ε₁ rises through zero with an ε₂ under 2, or under 5 if that zero is sharp.", "The remaining notes are on the crystal's structure and ground state.", "r²SCAN puts the magnetic metals Cr, Fe and Co too low in energy beside many of their compounds, so one that has been made can seem unstable, most of all where that element is among its competing phases.", "r²SCAN can give a metal moments that are too large, or that the real one lacks, and can choose the wrong order."], "caution": "The crystal's structure or ground state is in some doubt; see the notes after the results.", "values": {"unscreened_plasma_energy_of_free_electrons_eV": 5.71, "least_unscreened_plasma_energy_over_polarisations_eV": 5.05, "polarisation_of_plasmon_and_onset": "along c", "lowest_plasmon_eV": null, "interband_onset_eV": null, "reflectance_percent": {"450 nm": 66, "550 nm": 66, "633 nm": 66, "650 nm": 67}, "permittivity_at_633_nm": {"ε1": -10, "ε2": 28}, "interband_ε2": {"0.5 eV": 59, "0.75 eV": 44, "1 eV": 35, "1.25 eV": 40, "1.5 eV": 36, "2 eV": 27, "3 eV": 14, "5 eV": 5.3}, "plasmonic_quality_−ε1/ε2_at_633_nm": 0.35, "colour_CIELAB": {"L*": 85, "a*": 0, "b*": 1, "C*": 1}, "sunlight_absorbed_by_an_opaque_piece_percent": 32, "daylight_through_a_10_nm_film_percent": 16, "width_of_hyperbolic_range_eV": 0.0, "absorption_of_a_small_sphere_in_water_um2_per_um3": {"400 to 700 nm": 12, "700 to 1350 nm": 3.7}, "mean_interband_ε2_from_800_to_2500_nm": 41}, "structure": {"cell": {"a": 6.796, "c": 2.443}, "sites": [["Fe", "2c", "1/3", "2/3", 0], ["Ni", "1b", 0, 0, 0.5], ["Ni", "3f", 0.3059, 0, 0], ["Ni", "3g", 0.6418, 0, 0.5]], "relaxed_in": "r²SCAN", "starting_structure": "a calculated one from the Alexandria database"}, "ground_state": {"method": "r²SCAN", "program": "dft", "energy_above_hull_meV_per_atom": 110, "magnetic_order": "ferromagnetic"}, "notes_on_the_results": {"notes": ["The free electrons' plasma energy is 5.71 eV (5.0 across c and 6.8 along c). The plasmon is given for light polarised along c, where the crystal conducts best. That polarisation's ε₁ first rises through zero at 9.55 eV, but with an ε₂ of 2.1 that is too damped to count as a plasmon. With such a loss a zero counts only if its width is under a fifth of its energy, and this one's width is 4.17 eV. That polarisation has no plasmon up to 24 eV.", "For light polarised along c, the ε₂ of the transitions between bands is already over 1 at 0.3 eV, the lowest energy that is looked at, so no onset is given.", "The absorption of a small sphere of it in water has no strong, clear peak between 0.5 and 5 eV, but rises to 99 μm² per μm³ by 5 eV. The sphere's plasmon needs ε₁ near −3.5 and a small ε₂.", "The remaining notes are on the crystal's structure and ground state.", "Another structure of this formula, one from Alexandria in space group P-31m, lies 31 meV per atom below the crystal."]}, "run_times": {"this_property": ["r²SCAN single point with independent-particle optics (9 atoms, 1,280 k-points, 166 bands, k·p interpolation between the k-points, spin-polarised): 6.7 min on 4 vCPUs (AMD EPYC)."]}}